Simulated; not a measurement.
{"formula": "Pb2LaF11", "space_group": "Ibam", "property": "relaxed structure and formation energy", "method": {"name": "r²SCAN", "program": "dft", "known_error": "On oxides and halides in our tests, it missed measured formation enthalpies by 0.07 eV per atom and volumes by 1% on average. Its competing phases and elements may have used any of our builds. Put on one zero, their energies agreed within 0.13 meV per atom in nine of ten, but about one magnetic run in fifty ended in another state."}, "notes": ["A learned potential took the relaxation's first steps, and DFT finished it. No distortion of lower symmetry was looked for, except any that an order of spins or orbitals brings, so the crystal may be unstable against one.", "The values with spin–orbit coupling rest on a further run, with no atom moved. All the others leave it out. In our tests on four compounds of Pb, formation energies lay 0.12 eV per atom below measured enthalpies on average without the coupling, and 0.03 below with it.", "The hull is built from a list of measured and predicted phases of these elements, in the same method. Most of those were relaxed by a learned potential and then loosely by DFT, which in a few left the potential's cell as it was.", "Without spin–orbit coupling, which lowers free atoms of Tl, Pb, Bi and Po, the cohesive energy is too high.", "A label such as F1 counts that element's sites, in the structure's order.", "The formation energy is relative to fcc Pb, double hcp La and F₂ molecules.", "Our list of phases has no other structure of this formula, so none was compared.", "The gap of a halide in r²SCAN is typically 25 to 35% too narrow, by our tests."], "values": {"formation_energy_eV_per_atom": -2.749, "energy_above_hull_meV_per_atom": 13, "cohesive_energy_eV_per_atom": 4.12, "band_gap_eV": 2.8, "gap_is_direct": false, "least_direct_gap_eV": 2.85, "density_g_per_cm3": 5.52, "volume_Å3_per_atom": 16.37, "magnetic_order": "none", "formation_energy_with_spin_orbit_eV_per_atom": -2.706, "band_gap_with_spin_orbit_eV": 2.83, "least_direct_gap_with_spin_orbit_eV": 2.88, "dimensions_of_bonding": 3, "is_polar": false, "nearest_neighbours_Å": {"Pb–F": 2.09, "La–F": 2.42}, "neighbours": {"Pb": "7 F (4 at 2.09, 2 at 2.15 and 1 at 2.16 Å)", "La": "8 F (4 at 2.42 and 4 at 2.43 Å) [LaF₈ square antiprism]", "F1": "2 Pb at 2.15 Å (180° apart)", "F2": "2 Pb at 2.15 and 2.16 Å (160° apart)", "F3": "1 Pb at 2.09 Å and 1 La at 2.42 Å", "F4": "1 Pb at 2.09 Å and 1 La at 2.43 Å"}, "lowest_mixture_of_other_formulas": [{"formula": "PbLaF7", "space_group": "P2_1/c", "share_of_atoms": 0.643, "formation_energy_eV_per_atom": -3.153, "structure_is_by_analogy": true}, {"formula": "PbF4", "space_group": "I4_1/amd", "share_of_atoms": 0.357, "formation_energy_eV_per_atom": -2.059, "structure_is_from": "OQMD"}], "energy_above_that_mixture_meV_per_atom": 13}, "structure": {"cell": {"a": 7.981, "b": 10.299, "c": 11.155}, "sites": [["Pb", "8j", 0.1356, 0.3194, 0], ["La", "4a", 0, 0, 0.25], ["F", "4d", 0.5, 0, 0], ["F", "8j", 0.1298, 0.7152, 0], ["F", "16k", 0.0998, 0.1856, 0.1385], ["F", "16k", 0.2347, 0.074, 0.3702]], "relaxed_in": "r²SCAN", "before_relaxation": {"source": "a calculated one from the Alexandria database", "space_group": "Ibam", "cell": {"a": 8.094, "b": 10.407, "c": 11.244}, "sites": [["Pb", "8j", 0.1374, 0.3187, 0], ["La", "4a", 0, 0, 0.25], ["F", "4d", 0.5, 0, 0], ["F", "8j", 0.1294, 0.7131, 0], ["F", "16k", 0.0991, 0.1832, 0.1387], ["F", "16k", 0.2343, 0.0743, 0.3684]]}}, "notes_on_the_results": {"notes": ["Through its 7 F, Pb shares corners with 3 Pb and 4 La. Through its 8 F, La shares corners with 8 Pb.", "The PbF₄ in the mixture lies 20 meV per atom below a measured form, which is in space group I4/mmm (COD 1528583).", "The relaxed crystal is itself among the listed phases, one from Alexandria.", "No moments survive from a start with parallel spins.", "The band gap is indirect, from the zone-boundary point k = (0, 0, 1) to Γ. The least direct gap lies at Γ. Here k is in the reciprocal axes of the conventional cell."]}, "run_times": {"relaxation_and_ground_state": ["The learned potential PET-MAD, first guess at the structure, which DFT may not use (28 atoms): 14 s on 4 vCPUs (AMD EPYC).", "r²SCAN single point, 2 runs (28 atoms): 17 s (16 k-points) and 32 s (3×3×3 k-mesh, spin-polarised) on 4 vCPUs (Intel Xeon).", "r²SCAN single point (28 atoms, 96 k-points): 10 s on 16 vCPUs (Intel Xeon).", "r²SCAN relaxation (28 atoms, 3×3×3 k-mesh, 5 steps): 13 s on 16 vCPUs (Intel Xeon).", "r²SCAN single point with band energies (28 atoms, 3×3×3 k-mesh, bands at 53 k-points): 14 s on 16 vCPUs (Intel Xeon).", "r²SCAN single point with band energies (28 atoms, 3×3×3 k-mesh, bands at 8 k-points): 31 s on 4 vCPUs (Intel Xeon).", "r²SCAN+SOC single point with band energies (28 atoms, 16 k-points, bands at 11 k-points): 14 s on 16 vCPUs (Intel Xeon).", "Together these used 20 vCPU-minutes."]}}